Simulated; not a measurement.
{"material": "amorphous Sn₆₇Zn₃₃ oxide", "nominal_atomic_percent": {"O": 62.55, "Sn": 25.09, "Zn": 12.36}, "how_its_cells_were_made": "The learned potential PET-MAD-S 1.6 cooled 6 melts of about 100 atoms (starting temperature 3300 to 3600 K) at 72 to 230 K/ps, with its pressure corrected to DFT's, to 45% of their starting temperature, and then to 300 K in a few ps. VASP, in r²SCAN+rVV10 without spin, then relaxed each glass's atoms and volume at 0 K. Springs kept the hot anions from pairing. So fast a quench leaves more disorder than a real glass has, and the composition may really crystallise or unmix.", "cell": "Number 2 of 6. One cell's values scatter about the glass's.", "atoms_in_the_cell": {"O": 63, "Sn": 25, "Zn": 13}, "structure": {"method": "A learned potential's quench, last relaxed in r²SCAN+rVV10 by our DFT code.", "cubic_cell_side_angstrom": 10.76, "positions_angstrom": {"O": [[1.86, 2.7, 7.89], [8.72, 1.28, 2.7], [4.09, 8.85, 3.28], [1.0, 4.9, 2.3], [6.87, 6.05, 7.52], [7.32, 2.89, 5.22], [4.26, 8.91, 10.43], [9.71, 7.0, 2.19], [7.42, 8.66, 8.88], [3.46, 5.33, 6.87], [4.6, 2.53, 9.3], [5.96, 5.99, 10.48], [4.39, 2.81, 6.59], [9.42, 8.72, 5.48], [4.15, 3.88, 1.18], [3.16, 5.22, 9.67], [4.72, 7.55, 8.25], [0.68, 6.28, 0.32], [8.12, 6.24, 4.98], [6.26, 10.74, 2.55], [10.23, 0.66, 10.49], [7.34, 0.32, 10.29], [10.33, 10.13, 2.17], [6.02, 7.29, 3.21], [0.92, 10.48, 8.39], [1.86, 9.18, 0.53], [3.41, 6.61, 1.18], [6.33, 2.83, 2.46], [5.15, 0.24, 4.85], [5.62, 5.14, 5.36], [9.75, 3.23, 0.72], [4.08, 10.29, 8.17], [7.1, 3.02, 10.64], [0.78, 2.18, 2.92], [0.77, 6.05, 5.4], [9.96, 8.48, 10.42], [7.97, 8.88, 3.24], [7.92, 0.09, 5.22], [10.18, 2.84, 8.72], [7.6, 3.13, 7.87], [1.93, 7.71, 8.82], [2.69, 0.27, 5.91], [7.64, 5.36, 1.75], [2.42, 0.72, 10.17], [4.18, 0.89, 1.45], [0.88, 5.49, 7.97], [9.76, 7.64, 7.8], [2.43, 10.72, 3.28], [0.24, 0.04, 4.91], [1.56, 3.39, 5.31], [3.58, 7.66, 5.65], [3.57, 2.51, 3.95], [1.31, 8.56, 6.15], [9.39, 4.92, 6.72], [6.26, 8.53, 5.83], [9.98, 2.27, 6.01], [9.04, 10.66, 7.71], [3.29, 5.42, 3.78], [1.36, 8.08, 3.2], [1.74, 3.06, 0.13], [9.07, 5.62, 10.02], [6.4, 0.74, 7.45], [9.38, 4.41, 3.32]], "Sn": [[2.48, 9.21, 4.61], [4.19, 6.89, 10.07], [6.04, 9.29, 3.93], [8.86, 9.99, 9.61], [5.03, 1.43, 3.19], [7.42, 4.55, 6.32], [10.69, 6.77, 9.29], [9.81, 5.1, 1.39], [4.5, 0.82, 6.7], [0.86, 1.59, 9.24], [3.56, 2.18, 0.14], [9.77, 6.82, 5.99], [7.91, 6.84, 3.12], [8.18, 1.56, 6.59], [3.77, 4.13, 5.19], [0.32, 8.4, 1.45], [6.11, 4.34, 0.94], [5.29, 6.86, 6.47], [0.25, 3.68, 7.05], [2.52, 9.62, 9.35], [10.35, 1.46, 1.56], [2.32, 4.94, 0.76], [9.32, 10.22, 3.96], [1.75, 1.41, 4.5], [2.1, 6.85, 6.91]], "Zn": [[8.08, 3.02, 3.47], [5.63, 9.39, 8.96], [7.85, 9.28, 6.72], [7.26, 1.11, 1.26], [8.7, 3.61, 9.64], [6.43, 1.91, 9.09], [0.29, 3.85, 3.91], [3.33, 9.82, 1.65], [1.54, 6.24, 3.63], [4.21, 6.86, 2.93], [0.06, 9.97, 6.73], [7.46, 6.67, 9.28], [3.48, 3.81, 8.25]]}}, "density": {"method": "The volume that VASP's r²SCAN+rVV10 gave after the learned potential's quench.", "known_error": "It was 4% from the measured density (root mean square) in 45 oxide glasses and dense films.", "g_per_cm3": 6.43}, "thermal_conductivity": {"method": "Calculated by the harmonic theory of Allen and Feldman, in r²SCAN+rVV10 without spin, by our plane-wave PAW DFT code. That relaxed the cell's atoms again at its volume, to 0.003 eV/Å, and found its force constants by perturbation theory, at 500 eV and Γ. They were interpolated to 4×4×4 wavevectors, with the long-ranged forces of the Born charges. A mode's diffusivity sums its couplings to the others by the heat flux, and we gave that sum's delta function a Gaussian's standard deviation of 1 meV, which is four spacings of the lower half of the modes. The modes have Bose–Einstein statistics, and the structure is frozen at every temperature. Anharmonicity, the long free paths of sound waves, any electrons' heat and a film's interfaces are left out.", "known_error": "It usually reads low, and it failed its check on films. For about 55 bulk oxide glasses at room temperature, it gave a median 0.8 of the measured value, and 0.65 to 1.1 for eight in ten. About a quarter of those were measured as diffusivities, which we multiplied by our own heat capacities. For 19 oxide and nitride films the median was 0.8 too, but that range was 0.5 to 1.6, and it predicted the changes between one laboratory's films no better than assuming none. In–Zn and In–Ga–Zn oxides read 0.45 to 0.75, and no oxide of Hf or Zr could be checked. Other temperatures are nearly unchecked, and the cold values can be much lower still, as Si₃N₄'s was at 100 K.", "at_300_k_w_per_m_k": 0.857, "along_x_y_and_z_at_300_k_w_per_m_k": [0.844, 0.912, 0.816], "by_temperature_w_per_m_k": {"100 K": 0.482, "150 K": 0.633, "200 K": 0.736, "250 K": 0.808, "300 K": 0.857, "400 K": 0.919, "500 K": 0.952, "600 K": 0.972}}, "dielectric_response": {"method": "Perturbation theory in r²SCAN+rVV10 by our DFT code, on a shifted 2×2×2 mesh, with the ions' part from the harmonic modes at Γ. One soft mode can dominate that part in a cell.", "known_error": "These weren't themselves checked against measurements. In 356 oxide cells both constants were a median 2% above those of a method in VASP, whose static constant erred by about 25% against measured oxides. That one was 1.6 to 1.8 times too high for five of nine films with much La or Zr, and only 0.4 to 0.6 of the four highest measured constants, those of Nb₂O₅, SrTa₂O₆, LaLuO₃ and a bismuth borate.", "electronic_dielectric_constant": 4.37, "static_dielectric_constant": 14.9, "mean_born_charges_e": {"O": -2.08, "Sn": 4.08, "Zn": 2.24}}, "notes_on_the_results": {"remarks": ["2 of the 6 melts showed Bragg peaks at first, and ended amorphous only when cooled again, faster."]}, "run_times": ["r²SCAN+rVV10 relaxation, perturbation theory with a field and Allen–Feldman sums in our DFT code (101 atoms): 553 s on 16 vCPUs (AMD EPYC)."]}